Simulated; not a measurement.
{"formula": "LiSr2Be(B2O5)(BO3)", "space_group": "P2_1/c", "property": "lattice thermal conductivity", "of": {"temperature_K": 300}, "method": {"name": "the phonons' Boltzmann equation with three-phonon, four-phonon and isotope scattering, and wave-like tunnelling between branches, on forces from r²SCAN", "program": "The DFT code, and phono3py 4.13, with our own scripts for the force constants, the four-phonon rates and the isotopes' scattering", "known_error": "In our test of r²SCAN near 300 K on 7 crystals with such strongly damped phonons, it was typically a factor of 1.4 from the measured value, and mostly too low. Our first tests had four-phonon rates from the quartic constants alone. With this record's method, on r²SCAN's or r²SCAN+rVV10's forces from the DFT code, 68 crystals' conductivities near 300 K lay a median of 12% above their measured values, and missed them by a factor of 1.3 on average. Most of those have no molecular ion."}, "notes": ["The conductivity is a mean over directions, for the perfect lattice as it is at 0 K, whether or not that survives to this temperature.", "The force constants were fitted to the forces in 70 randomly displaced supercells, with Born charges found by perturbation theory with r²SCAN.", "The strongest bonds set the cubic forces' share, which says little of a loosely held atom.", "The carriers' medians are weighted by the heat that each mode carries, and that of the free path needn't be the product of the other two. These medians follow whichever modes still carry the heat, so more scattering can raise them.", "Branches are counted from the lowest at each wavevector.", "The phonons' mesh has 75 wavevectors, and a listed mode's share of the heat is that of all its equivalent wavevectors together. The modes nearest Γ also stand for the longer waves that the mesh misses, so their shares, and those of the lowest frequencies, depend on the mesh. The four-phonon rates are sampled at random, so the lifetime and share of a mode that is scattered mostly that way can be far off.", "Tunnelling between branches is in the conductivity, and is left out of the shares of the heat and of the medians.", "An element's sites are numbered in the order in which the structure lists them.", "Wavevectors q are in the reciprocal axes of the conventional cell.", "The remaining notes are on the crystal's structure and ground state.", "The gap in r²SCAN is typically 20 to 30% too narrow, by our tests."], "caution": "Some of these results are doubtful; see the notes after them.", "structure": {"cell": {"a": 8.596, "b": 6.487, "c": 12.884, "beta": 106.9}, "sites": [["Li", "4e", 0.1256, 0.2291, 0.1709], ["Sr", "4e", 0.1409, 0.7444, 0.5728], ["Sr", "4e", 0.4644, 0.6063, 0.3424], ["Be", "4e", 0.1775, 0.5723, 0.8455], ["B", "4e", 0.0966, 0.5481, 0.294], ["B", "4e", 0.239, 0.2319, 0.4859], ["B", "4e", 0.4384, 0.1502, 0.3811], ["O", "4e", 0.0599, 0.5254, 0.7235], ["O", "4e", 0.1406, 0.0719, 0.4398], ["O", "4e", 0.151, 0.6907, 0.3776], ["O", "4e", 0.1913, 0.0093, 0.731], ["O", "4e", 0.2091, 0.1417, 0.0606], ["O", "4e", 0.3625, 0.5286, 0.8426], ["O", "4e", 0.384, 0.2291, 0.9568], ["O", "4e", 0.4407, 0.7344, 0.1518]], "relaxed_in": "r²SCAN", "starting_structure": "a measured one from the Crystallography Open Database"}, "values": {"conductivity_W_per_m_K": 1.2, "conductivity_by_axis_W_per_m_K": {"a": 1.1, "b": 1.4, "c": 1.1}, "principal_conductivities_W_per_m_K": [1.1, 1.2, 1.4], "isotopically_pure_conductivity_W_per_m_K": 1.2, "conductivity_in_100_nm_grains_W_per_m_K": 1.1, "conductivity_by_axis_within_one_100_nm_grain_W_per_m_K": {"a": 1.0, "b": 1.3, "c": 1.0}, "frequency_below_which_heat_is_carried_in_100_nm_grains_cm-1": {"50%": 50, "90%": 239}, "percent_of_heat_by_the_lowest_three_branches_in_100_nm_grains": 59, "lattice_thermal_diffusivity_mm2_per_s": 0.54, "isochoric_heat_capacity_MJ_per_m3_K": 2.24, "heat_carriers": {"median_free_path_nm": 10, "median_speed_km_per_s": 2.9, "median_lifetime_ps": 3.4, "percent_of_heat_capacity_that_carries_half_the_heat": 0.38}, "frequency_below_which_heat_is_carried_cm-1": {"50%": 43, "90%": 200}, "percent_of_heat_by_frequency_cm-1": {"0 to 50": 57, "50 to 100": 22, "100 to 150": 8, "150 to 200": 3, "200 to 250": 2, "250 to 300": 2, "300 to 350": 1, "over 350": 4}, "percent_of_heat_by_branch": {"1": 33, "2": 30, "3": 4, "4": 2, "5": 2, "6": 1, "7 to 180": 29}, "modes_that_carry_the_most_heat": [{"branch": 1, "at": "q = (1/5, 0, 0)", "equivalent_wavevectors": 2, "frequency_cm-1": 26, "speed_km_per_s": 3.1, "lifetime_ps": 22, "percent_of_heat": 7.7}, {"branch": 2, "at": "q = (0, 0, 1/3)", "equivalent_wavevectors": 2, "frequency_cm-1": 32, "speed_km_per_s": 3.5, "lifetime_ps": 13, "percent_of_heat": 6.9}, {"branch": 1, "at": "q = (0, 1/5, 1/3)", "equivalent_wavevectors": 4, "frequency_cm-1": 38, "speed_km_per_s": 2.9, "lifetime_ps": 9.1, "percent_of_heat": 5.9}, {"branch": 2, "at": "q = (0, 1/5, 0)", "equivalent_wavevectors": 2, "frequency_cm-1": 37, "speed_km_per_s": 3.3, "lifetime_ps": 9.3, "percent_of_heat": 5.0}, {"branch": 1, "at": "q = (0, 1/5, 0)", "equivalent_wavevectors": 2, "frequency_cm-1": 33, "speed_km_per_s": 3.0, "lifetime_ps": 11, "percent_of_heat": 4.9}, {"branch": 2, "at": "q = (1/5, 0, −1/3)", "equivalent_wavevectors": 2, "frequency_cm-1": 33, "speed_km_per_s": 3.3, "lifetime_ps": 11, "percent_of_heat": 4.8}, {"branch": 2, "at": "q = (1/5, 0, 0)", "equivalent_wavevectors": 2, "frequency_cm-1": 27, "speed_km_per_s": 3.4, "lifetime_ps": 11, "percent_of_heat": 4.3}, {"branch": 1, "at": "q = (0, 0, 1/3)", "equivalent_wavevectors": 2, "frequency_cm-1": 31, "speed_km_per_s": 3.2, "lifetime_ps": 6.6, "percent_of_heat": 2.9}], "heat_capacity_weighted_anharmonic_linewidth_percent_of_frequency": 4.1, "cubic_forces_at_classical_thermal_displacements_percent_of_harmonic": 14, "four_phonon_percent_of_heat_carrying_phonons_scattering": 16, "tunnelling_percent_of_conductivity": 42}, "ground_state": {"method": "r²SCAN", "program": "dft", "energy_above_hull_meV_per_atom": 1, "magnetic_order": "none"}, "notes_on_the_results": {"notes": ["The isotopes' scattering is by Tamura's formula, with each atom's density of modes from our own sum over 5,555 wavevectors, in place of phono3py's widths.", "The four-phonon rates are our own sum of the golden rule. Beside the quartic constants, their amplitude has the cubic ones in second order, which cancel much of the quartic term where stiff bonds swing.", "Resonances, which the three-phonon rates already count, are subtracted from the four-phonon ones, and a rate that then falls below zero is set to zero.", "The direction of the lowest principal value lies 36° from the normal to a and b.", "The mean conductivity may not be converged, since in the relaxation-time approximation it changes by 11% between a coarser mesh of phonons and this one.", "The values by direction may not be converged either, since the mesh of phonons has only 75 wavevectors.", "The value along b is rough, since in the relaxation-time approximation it changes by 34% between a coarser mesh of phonons and this one.", "The conductivity would be 13% higher without four-phonon scattering, and unchanged in the relaxation-time approximation.", "Our own correction for the longest sound waves, which phono3py's mesh samples poorly, gives 13% of the conductivity.", "The grains' walls are taken to scatter every phonon. The conductivity in grains includes 0.51 W/(m K) of tunnelling, which was calculated again with the walls' scattering added to the modes' widths. The values by axis within one grain include tunnelling.", "Tunnelling isn't calculated again for the mean values without four-phonon scattering and with one isotope of each element, but is held at 0.51 W/(m K).", "By the fitted force constants, the lowest optical mode at Γ is 51 cm⁻¹, with 49% of its kinetic energy on O (17% on O6) and 44% on Sr (35% on Sr2); and the lowest mode of the waves that double the cell, at q = (0, 0, 1/2), is 43 cm⁻¹, with 50% of its kinetic energy on Sr (27% on Sr1 and 24% on Sr2) and 39% on O. A mode can be low because its atoms are heavy, so these shares needn't show which atom is held most loosely.", "At 300 K its phonons are strongly damped. Heat then also shifts their frequencies, which is left out, and can change the value by a third or more.", "A separate calculation of its harmonic spectrum, by frozen waves, found no imaginary mode at its own wavevectors."]}, "run_times": {"this_property": ["Drawing of randomly displaced supercells: 11 s on 4 vCPUs (AMD EPYC).", "r²SCAN single point, 74 runs: from 12 s (240 atoms, 1 k-point) to 3.0 min (300 atoms, 4 k-points) on 16 vCPUs, summing to 63 min.", "r²SCAN DFPT permittivity and Born charges with their ground state (60 atoms, 18 k-points, further k-points of its own for the field's response): 44 s on 16 vCPUs (Intel Xeon).", "phono3py and our own script, phonon Boltzmann transport with three-phonon scattering and randomly sampled four-phonon processes, after a fit of force constants to given forces (60 atoms, 75 three-phonon q-points): 31 min on 60 vCPUs (AMD EPYC).", "Together these used 48 vCPU-hours."]}}